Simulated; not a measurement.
{"formula": "C4H4ON2S", "space_group": "P-1", "property": "phonon spectrum", "method": {"name": "harmonic phonons by finite displacements in r²SCAN+rVV10", "program": "The DFT code for the forces and phonopy 4.13 for the interpolation, with our own scripts for the force constants and sums", "known_error": "In our tests of r²SCAN on insulators without moments, the highest optical frequency at Γ, without any longitudinal shift, was typically 1.3% from the measured one (91 crystals) and the entropy at 298 K 1.2% (62), with nine in ten within about 6 and 4%, but one soft polar mode was 30% too low."}, "notes": ["The force constants are from frozen waves at 8 distinct wavevectors, on a superlattice that is at least 8 Å across. One further wave was calculated apart, and the interpolation doesn't use it.", "The LO–TO splitting is from Born charges and ε∞ found by perturbation theory with r²SCAN.", "The optical frequencies at Γ are without the shift of the longitudinal modes.", "The sums over the modes are given whether or not the crystal survives to each temperature, and leave out anharmonicity and thermal expansion.", "The low modes, which move whole molecules or free atoms against one another, weren't tested against measurement.", "An instability between the calculated wavevectors could be missed, as could a weak one to a uniform strain.", "The Debye temperature is that of a Debye spectrum with the same mean frequency, and can lie far from the usual one, which rests on the sound waves.", "The dispersion's lines are in the reciprocal axes of the conventional cell, and run from Γ up to the wave that doubles the primitive cell. A point with * is interpolated, which is least sure for the lowest branches, and can make a real mode imaginary. At ζ = 0 the longitudinal modes have their shift for that direction. On a superlattice under 10 Å across, a low mode with * can be off by half or more, as one was in our test of HfVGe. Here the interpolation may well make the lowest modes too soft.", "Wavevectors q are in the reciprocal axes of the conventional cell.", "The remaining notes are on the crystal's structure and ground state.", "In a crystal of molecules, the gap in r²SCAN+rVV10 was typically 35 to 45% narrower than by G₀W₀ in our tests."], "caution": "Some of these results are doubtful; see the notes after them.", "structure": {"cell": {"a": 4.211, "b": 5.929, "c": 10.444, "alpha": 105.77, "beta": 94.18, "gamma": 92.48}, "sites": [["C", "2i", 0.0635, 0.3559, 0.1992], ["C", "2i", 0.1354, 0.6779, 0.3974], ["C", "2i", 0.2102, 0.4484, 0.3231], ["C", "2i", 0.2173, 0.3011, 0.7947], ["H", "2i", 0.1015, 0.1822, 0.1376], ["H", "2i", 0.1427, 0.0471, 0.6149], ["H", "2i", 0.2631, 0.6014, 0.9494], ["H", "2i", 0.3781, 0.3529, 0.3682], ["O", "2i", 0.2478, 0.781, 0.5121], ["N", "2i", 0.0832, 0.2122, 0.6684], ["N", "2i", 0.1435, 0.5213, 0.8575], ["S", "2i", 0.4551, 0.1468, 0.8708]], "relaxed_in": "r²SCAN+rVV10", "starting_structure": "a measured one from the Crystallography Open Database"}, "values": {"has_imaginary_modes": null, "highest_frequency_cm-1": 3236, "optical_frequencies_at_gamma_cm-1": [56, 66, 88, 105, 109, 126, 140, 143, 160, 194, 195, 218, 219, 291, 314, 424, 427, 460, 461, 511, 543, 547, 556, 649, 650, 725, 734, 751, 753, 794, 818, 857, 866, 934, 938, 940, 952, 986, 988, 1013, 1020, 1099, 1102, 1181, 1190, 1238, 1250, 1256, 1264, 1415, 1417, 1449, 1451, 1489, 1494, 1582, 1588, 1647, 1650, 1699, 1709, 3060, 3082, 3158, 3178, 3180, 3205, 3215, 3216], "highest_longitudinal_frequency_at_gamma_cm-1": 3236, "frequencies_at_zone_boundary_cm-1": {"q = (0, 1/2, 1/2)": [28, 60, 67, 78, 78, 89, 91, 112, 123, 133, 148, 151, 195, 200, 213, 225, 292, 311, 424, 428, 457, 463, 517, 541, 549, 554, 650, 653, 727, 735, 752, 753, 793, 822, 858, 867, 936, 937, 940, 951, 985, 988, 1013, 1017, 1100, 1101, 1174, 1193, 1246, 1248, 1258, 1265, 1414, 1414, 1451, 1453, 1492, 1495, 1589, 1604, 1648, 1649, 1677, 1707, 3059, 3094, 3158, 3180, 3183, 3197, 3215, 3216], "q = (0, 0, 1/2)": [29, 30, 40, 59, 79, 82, 87, 110, 120, 133, 141, 169, 190, 196, 211, 226, 297, 313, 423, 428, 458, 464, 514, 540, 550, 564, 649, 650, 727, 733, 752, 753, 794, 820, 858, 866, 933, 938, 940, 954, 986, 988, 1014, 1021, 1098, 1104, 1182, 1192, 1247, 1250, 1260, 1265, 1415, 1417, 1446, 1457, 1485, 1497, 1585, 1592, 1648, 1649, 1709, 1759, 3060, 3115, 3158, 3180, 3186, 3215, 3216, 3224], "q = (1/2, 1/2, 0)": [36, 42, 66, 80, 82, 93, 101, 102, 124, 145, 152, 156, 184, 187, 207, 221, 291, 312, 427, 427, 459, 461, 511, 543, 547, 557, 642, 644, 724, 736, 749, 750, 788, 841, 852, 872, 936, 941, 942, 964, 984, 987, 1014, 1015, 1098, 1100, 1187, 1202, 1238, 1239, 1256, 1264, 1414, 1416, 1452, 1455, 1488, 1497, 1594, 1595, 1648, 1649, 1687, 1688, 3058, 3083, 3159, 3176, 3181, 3189, 3215, 3216], "q = (1/2, 1/2, 1/2)": [37, 55, 68, 69, 82, 96, 99, 104, 119, 144, 148, 163, 183, 184, 211, 218, 293, 311, 424, 429, 457, 463, 514, 540, 547, 560, 642, 644, 727, 732, 748, 751, 788, 839, 858, 868, 935, 940, 943, 964, 985, 986, 1013, 1014, 1097, 1101, 1187, 1201, 1234, 1243, 1256, 1264, 1413, 1418, 1449, 1462, 1484, 1499, 1591, 1598, 1647, 1651, 1687, 1687, 3057, 3087, 3160, 3179, 3181, 3184, 3215, 3216], "q = (0, 1/2, 0)": [43, 56, 68, 69, 84, 93, 98, 109, 111, 124, 136, 160, 192, 203, 219, 221, 295, 314, 426, 427, 459, 460, 518, 538, 549, 560, 649, 653, 727, 735, 752, 753, 793, 821, 859, 866, 936, 936, 940, 951, 986, 987, 1014, 1015, 1100, 1102, 1178, 1189, 1240, 1252, 1260, 1264, 1412, 1416, 1447, 1459, 1486, 1496, 1586, 1608, 1646, 1656, 1679, 1705, 3058, 3112, 3162, 3177, 3180, 3194, 3215, 3216], "q = (1/2, 0, 1/2)": [47, 70, 82, 88, 99, 100, 109, 117, 134, 145, 146, 155, 181, 185, 204, 222, 291, 313, 422, 426, 456, 460, 515, 539, 549, 554, 642, 644, 723, 733, 748, 749, 795, 837, 861, 868, 937, 939, 942, 966, 986, 988, 1013, 1015, 1100, 1100, 1177, 1190, 1251, 1251, 1259, 1260, 1413, 1416, 1451, 1456, 1488, 1495, 1585, 1593, 1649, 1649, 1684, 1688, 3058, 3083, 3158, 3181, 3182, 3183, 3215, 3216], "q = (1/2, 0, 0)": [65, 73, 78, 90, 90, 100, 105, 112, 136, 141, 143, 163, 181, 181, 208, 221, 291, 314, 423, 425, 457, 458, 518, 535, 549, 557, 642, 644, 724, 732, 748, 749, 793, 839, 854, 874, 937, 938, 942, 965, 987, 988, 1013, 1014, 1100, 1100, 1178, 1189, 1249, 1255, 1256, 1262, 1412, 1417, 1449, 1459, 1486, 1496, 1588, 1592, 1647, 1652, 1684, 1688, 3057, 3088, 3160, 3176, 3181, 3187, 3215, 3215]}, "dispersion_cm-1": {"(ζ, 0, 0)": {"ζ = 0": [0, 0, 0, 56, 66, 88, 105, 109, 126, 143, 146, 160, 194, 196, 218, 219, 291, 314, 425, 427, 461, 463, 511, 544, 547, 558, 650, 650, 726, 734, 752, 753, 802, 818, 858, 866, 934, 938, 940, 958, 986, 988, 1013, 1020, 1100, 1102, 1181, 1194, 1250, 1251, 1261, 1264, 1415, 1417, 1451, 1451, 1489, 1494, 1582, 1601, 1647, 1650, 1709, 1710, 3060, 3083, 3158, 3180, 3184, 3214, 3215, 3217], "ζ = 1/4*": [46, 50, 68, 75, 83, 85, 99, 108, 128, 139, 146, 161, 189, 192, 212, 219, 294, 312, 424, 426, 456, 463, 514, 540, 548, 558, 646, 647, 725, 732, 750, 751, 796, 830, 857, 870, 935, 938, 942, 963, 986, 988, 1013, 1017, 1098, 1103, 1179, 1191, 1246, 1253, 1260, 1263, 1413, 1417, 1449, 1457, 1487, 1496, 1584, 1597, 1648, 1650, 1694, 1700, 3058, 3087, 3158, 3181, 3184, 3196, 3215, 3216], "ζ = 1/2": [65, 73, 78, 90, 90, 100, 105, 112, 136, 141, 143, 163, 181, 181, 208, 221, 291, 314, 423, 425, 457, 458, 518, 535, 549, 557, 642, 644, 724, 732, 748, 749, 793, 839, 854, 874, 937, 938, 942, 965, 987, 988, 1013, 1014, 1100, 1100, 1178, 1189, 1249, 1255, 1256, 1262, 1412, 1417, 1449, 1459, 1486, 1496, 1588, 1592, 1647, 1652, 1684, 1688, 3057, 3088, 3160, 3176, 3181, 3187, 3215, 3215]}, "(0, ζ, 0)": {"ζ = 0": [0, 0, 0, 56, 66, 88, 106, 109, 126, 140, 143, 160, 194, 195, 218, 219, 291, 322, 425, 427, 460, 461, 511, 545, 547, 562, 649, 650, 725, 734, 751, 753, 795, 818, 858, 866, 935, 938, 940, 953, 986, 988, 1013, 1021, 1099, 1102, 1181, 1192, 1240, 1250, 1256, 1264, 1415, 1417, 1450, 1451, 1489, 1494, 1582, 1591, 1647, 1651, 1709, 1718, 3060, 3124, 3158, 3179, 3180, 3210, 3215, 3216], "ζ = 1/4*": [26, 45, 48, 64, 80, 91, 94, 111, 117, 131, 142, 160, 192, 201, 218, 221, 293, 318, 423, 429, 459, 461, 514, 542, 549, 560, 649, 652, 726, 735, 751, 753, 794, 820, 858, 866, 935, 938, 939, 952, 986, 988, 1013, 1018, 1099, 1103, 1179, 1190, 1240, 1252, 1258, 1264, 1414, 1416, 1447, 1456, 1487, 1497, 1585, 1598, 1646, 1652, 1697, 1711, 3058, 3118, 3160, 3178, 3180, 3202, 3215, 3216], "ζ = 1/2": [43, 56, 68, 69, 84, 93, 98, 109, 111, 124, 136, 160, 192, 203, 219, 221, 295, 314, 426, 427, 459, 460, 518, 538, 549, 560, 649, 653, 727, 735, 752, 753, 793, 821, 859, 866, 936, 936, 940, 951, 986, 987, 1014, 1015, 1100, 1102, 1178, 1189, 1240, 1252, 1260, 1264, 1412, 1416, 1447, 1459, 1486, 1496, 1586, 1608, 1646, 1656, 1679, 1705, 3058, 3112, 3162, 3177, 3180, 3194, 3215, 3216]}, "(0, 0, ζ)": {"ζ = 0": [0, 0, 0, 56, 66, 88, 106, 109, 126, 140, 143, 160, 194, 195, 218, 219, 291, 319, 425, 427, 461, 461, 511, 543, 547, 567, 649, 650, 726, 734, 751, 753, 795, 818, 857, 866, 934, 938, 940, 953, 986, 988, 1013, 1022, 1100, 1102, 1181, 1193, 1249, 1250, 1260, 1264, 1415, 1417, 1450, 1451, 1489, 1494, 1582, 1596, 1647, 1650, 1709, 1759, 3060, 3115, 3158, 3180, 3186, 3215, 3216, 3225], "ζ = 1/4*": [15, 22, 43, 47, 70, 85, 100, 109, 124, 135, 142, 165, 192, 196, 213, 224, 294, 316, 424, 428, 459, 463, 512, 541, 548, 566, 649, 650, 726, 734, 751, 753, 795, 819, 858, 866, 934, 938, 940, 953, 986, 988, 1014, 1021, 1099, 1103, 1181, 1193, 1248, 1250, 1260, 1264, 1415, 1417, 1447, 1455, 1487, 1496, 1583, 1594, 1648, 1649, 1709, 1759, 3060, 3115, 3158, 3180, 3186, 3215, 3216, 3225], "ζ = 1/2": [29, 30, 40, 59, 79, 82, 87, 110, 120, 133, 141, 169, 190, 196, 211, 226, 297, 313, 423, 428, 458, 464, 514, 540, 550, 564, 649, 650, 727, 733, 752, 753, 794, 820, 858, 866, 933, 938, 940, 954, 986, 988, 1014, 1021, 1098, 1104, 1182, 1192, 1247, 1250, 1260, 1265, 1415, 1417, 1446, 1457, 1485, 1497, 1585, 1592, 1648, 1649, 1709, 1759, 3060, 3115, 3158, 3180, 3186, 3215, 3216, 3224]}}, "density_of_states": {"bin_width_cm-1": 200, "percent_of_modes": [19, 6, 11, 10, 13, 8, 6, 11, 6, 0, 0, 0, 0, 0, 0, 8, 3]}, "mean_frequency_cm-1": 1047, "mean_frequency_by_element_cm-1": {"C": 884, "H": 1693, "O": 484, "N": 763, "S": 246}, "debye_temperature_of_the_mean_frequency_K": 2008, "widest_gap_cm-1": 1294, "branch_groups": [{"branches": 12, "range_cm-1": [0, 169], "kinetic_energy_percent": {"C": 32, "S": 29, "O": 19, "N": 17}}, {"branches": 4, "range_cm-1": [179, 227], "kinetic_energy_percent": {"N": 47, "C": 26, "O": 11}}, {"branches": 1, "range_cm-1": [290, 298], "kinetic_energy_percent": {"S": 35, "O": 26, "N": 19, "C": 15}}, {"branches": 1, "range_cm-1": [309, 324], "kinetic_energy_percent": {"S": 37, "O": 25, "N": 19, "C": 15}}, {"branches": 2, "range_cm-1": [422, 430], "kinetic_energy_percent": {"C": 53, "H": 25, "N": 18}}, {"branches": 2, "range_cm-1": [455, 465], "kinetic_energy_percent": {"S": 54, "C": 31}}, {"branches": 1, "range_cm-1": [511, 518], "kinetic_energy_percent": {"O": 38, "C": 30, "N": 19, "H": 10}}, {"branches": 3, "range_cm-1": [535, 569], "kinetic_energy_percent": {"C": 34, "O": 33, "N": 26}}, {"branches": 2, "range_cm-1": [642, 653], "kinetic_energy_percent": {"C": 80, "N": 12}}, {"branches": 2, "range_cm-1": [723, 736], "kinetic_energy_percent": {"C": 58, "N": 18, "O": 10}}, {"branches": 2, "range_cm-1": [748, 753], "kinetic_energy_percent": {"C": 66, "H": 16, "N": 14}}, {"branches": 1, "range_cm-1": [788, 809], "kinetic_energy_percent": {"H": 88}}, {"branches": 1, "range_cm-1": [818, 841], "kinetic_energy_percent": {"H": 82, "C": 16}}, {"branches": 2, "range_cm-1": [852, 874], "kinetic_energy_percent": {"H": 68, "C": 27}}, {"branches": 3, "range_cm-1": [933, 943], "kinetic_energy_percent": {"H": 39, "C": 28, "N": 25}}, {"branches": 1, "range_cm-1": [951, 967], "kinetic_energy_percent": {"H": 88}}, {"branches": 2, "range_cm-1": [984, 988], "kinetic_energy_percent": {"H": 77, "C": 21}}, {"branches": 2, "range_cm-1": [1012, 1022], "kinetic_energy_percent": {"N": 62, "H": 18, "C": 17}}, {"branches": 2, "range_cm-1": [1097, 1104], "kinetic_energy_percent": {"H": 48, "C": 28, "N": 24}}, {"branches": 2, "range_cm-1": [1174, 1202], "kinetic_energy_percent": {"C": 67, "H": 28}}, {"branches": 4, "range_cm-1": [1234, 1272], "kinetic_energy_percent": {"H": 45, "C": 35, "N": 19}}, {"branches": 2, "range_cm-1": [1412, 1418], "kinetic_energy_percent": {"H": 47, "C": 42}}, {"branches": 2, "range_cm-1": [1446, 1462], "kinetic_energy_percent": {"C": 64, "H": 20, "N": 13}}, {"branches": 2, "range_cm-1": [1482, 1499], "kinetic_energy_percent": {"H": 59, "C": 19, "N": 15}}, {"branches": 2, "range_cm-1": [1582, 1613], "kinetic_energy_percent": {"H": 41, "N": 28, "C": 27}}, {"branches": 2, "range_cm-1": [1645, 1656], "kinetic_energy_percent": {"C": 68, "H": 21}}, {"branches": 2, "range_cm-1": [1677, 1761], "kinetic_energy_percent": {"C": 64, "H": 16, "O": 15}}, {"branches": 1, "range_cm-1": [3055, 3060], "kinetic_energy_percent": {"H": 91}}, {"branches": 1, "range_cm-1": [3082, 3138], "kinetic_energy_percent": {"H": 92}}, {"branches": 1, "range_cm-1": [3157, 3162], "kinetic_energy_percent": {"H": 92}}, {"branches": 5, "range_cm-1": [3176, 3236], "kinetic_energy_percent": {"H": 91}}], "zero_point_energy_meV_per_atom": 194.7, "vibrational_free_energy_meV_per_atom": {"50 K": 194, "100 K": 193, "200 K": 187, "298 K": 177, "600 K": 126, "1000 K": 21}, "vibrational_entropy_J_per_K_mol_atoms": {"50 K": 1.6, "100 K": 4.0, "200 K": 8.0, "298 K": 11.4, "600 K": 20.5, "1000 K": 29.7}, "isochoric_heat_capacity_J_per_K_mol_atoms": {"50 K": 2.4, "100 K": 4.5, "200 K": 7.3, "298 K": 10.0, "600 K": 16.1, "1000 K": 19.9}, "isochoric_specific_heat_at_298_K_J_per_g_K": 0.934, "mean_on_site_force_constant_N_per_m": {"C": 805, "H": 232, "O": 441, "N": 806, "S": 210}, "rms_displacement_along_one_axis_at_298_K_Å": null, "rms_displacement_along_one_axis_at_0_K_Å": null, "rms_displacement_by_axis_at_298_K_Å": null}, "ground_state": {"method": "r²SCAN+rVV10", "program": "dft", "energy_above_hull_meV_per_atom": 139, "magnetic_order": "none"}, "notes_on_the_results": {"notes": ["No mode is imaginary at the wavevectors that were calculated. Between them the interpolation dips to 48i cm⁻¹ in a few modes, which is probably its own error. Calculated directly at q = (1/4, 1/4, −1/2), where it gave 47i, the lowest mode is 24 cm⁻¹. At its other dips, calculated directly, the lowest mode is 18 cm⁻¹ at q = (1/8, −1/4, 1/8).", "The zone's boundary is listed only where a wave doubles the cell. The softest mode there has 36% of its kinetic energy on C, 27% on O, 20% on N and 13% on S.", "The displacements are unsettled and may be far off, and the sums at 50 to 200 K are less sure than the rest, since they rest on the longest waves, which the interpolation makes too soft.", "A mode at Γ or on the zone's boundary is too soft, beside the calculation's noise, to be sure of its frequency or that it's real.", "The remaining notes are on the crystal's structure and ground state.", "Another structure of this formula, a measured one (COD 4506048) in space group P2_1/c, made of separate C₄H₄ON₂S molecules whose atoms are bonded differently, lies 7 meV per atom below the crystal."]}, "run_times": {"this_property": ["r²SCAN+rVV10 single point, 408 runs: from 8 s (24 atoms, 96 k-points) to 4.5 min (192 atoms, 12 k-points) on 16 vCPUs (Intel Xeon), summing to 3.1 h.", "r²SCAN DFPT permittivity and Born charges with their ground state (24 atoms, 40 k-points, further k-points of its own for the field's response): 35 s on 16 vCPUs (Intel Xeon).", "phonopy, phonon spectrum and thermal properties from given force constants (24 atoms): 16 s on 4 vCPUs (AMD EPYC).", "phonopy, phonon density of states from given force constants (24 atoms): 5 s on 4 vCPUs (AMD EPYC).", "phonopy, phonon dispersion from given force constants (24 atoms): 2 s on 4 vCPUs (AMD EPYC).", "Together these used 50 vCPU-hours."]}}